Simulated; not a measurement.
{"formula": "CaSnO3", "space_group": "Cmcm", "property": "surface energy and band edges", "of": {"face": "(1 3 0)", "termination": "CaO, with 2 O at 0.28 Å beneath it as cut"}, "method": {"name": "r²SCAN on a slab, with HSE06 for the band edges that are marked so", "program": "dft", "known_error": "In our tests on ten faces, ionisation energies were on average 0.4 eV off in HSE06 and 0.8 in r²SCAN, and up to 1.1 and 1.7 too low (MgO), and seven faces' affinities 0.3 and 0.4 eV off on average, and up to 0.9 and 1.2; the surface energy is untested."}, "notes": ["The band edges are the crystal's own, and leave out the face's states in the gap.", "The cut breaks 11.4 Ca–O (2.31 to 2.51 Å) and 7.6 Sn–O (2.10 Å) bonds per nm², for the two new faces together.", "The slab is bare and stoichiometric. A learned potential (PET-OMat) chose its cut and starting positions, from which r²SCAN relaxed it, with its middle held. A reconstruction may have been missed.", "The values leave out spin–orbit coupling.", "The remaining notes are on the crystal's structure and ground state.", "The gap in r²SCAN is typically 20 to 30% too narrow, by our tests."], "structure": {"cell": {"a": 3.124, "b": 10.351, "c": 7.534}, "sites": [["Ca", "4c", 0, 0.2571, 0.25], ["Sn", "4a", 0, 0, 0], ["O", "4c", 0, 0.9218, 0.25], ["O", "8f", 0, 0.3699, 0.5558]], "relaxed_in": "r²SCAN", "starting_structure": "a calculated one from the Open Quantum Materials Database", "slab": {"atoms": 80, "thickness_A": 18.5, "surface_cell": {"a": 6.98, "b": 7.53, "gamma": 90.0}}}, "values": {"surface_energy_J_per_m2": 1.08, "ionisation_energy_eV": 5.39, "electron_affinity_eV": 2.06, "ionisation_energy_hse06_eV": 6.1, "electron_affinity_hse06_eV": 1.77, "gap_at_face_eV": 2.46, "filled_surface_states_above_valence_top_eV": 0.4, "empty_surface_states_below_conduction_bottom_eV": 0.47, "tensile_surface_stress_averaged_over_directions_N_per_m": 2.9, "outer_atoms_move_out_from_slab_middle_A": {"Ca": -0.06, "O": 0.21}}, "measured": ["Measured on CaSnO3 (Pnma): ionisation energy 8.207 eV (film, 17 nm, in situ UPS).", "Measured on CaSnO3 (Pnma): ionisation energy 8.305 eV (film, 12 nm, in situ UPS)."], "ground_state": {"method": "r²SCAN", "program": "dft", "energy_above_hull_meV_per_atom": 33, "magnetic_order": "none"}, "notes_on_the_results": {"notes": ["The remaining notes are on the crystal's structure and ground state.", "The crystal lies 33 meV per atom above another structure of this formula, a measured one (COD 9015404) in space group Pnma."]}, "run_times": {"this_property": ["The learned potential PET-OMat, first guess at the structure, which DFT may not use (10 atoms): 11 s on 4 vCPUs (Intel Xeon).", "The learned potential PET-OMat, screening and relaxations of candidate slabs, 3 runs (at most 128 atoms): from 67 s (1 face) to 4.8 min (13 faces) on 16 vCPUs, summing to 7.7 min.", "r²SCAN relaxation in a fixed cell, 6 runs (cell with vacuum): from 9 s (20 atoms, 18 k-points, 5 steps) to 42 s (80 atoms, 9 k-points, 4 steps) on 16 vCPUs, summing to 2.4 min.", "r²SCAN single point, 4 runs (cell with vacuum): from 12 s (40 atoms, 14 k-points) to 44 s (60 atoms, 14 k-points) on 16 vCPUs, summing to 94 s.", "r²SCAN single point, 9 runs: from 8 s (10 atoms, 99 k-points) to 55 s (30 atoms, 28 k-points, cell with vacuum) on 4 vCPUs (AMD EPYC), summing to 3.6 min.", "r²SCAN single point with band energies, 3 runs (cell with vacuum): from 36 s (30 atoms, 28 k-points, bands at 47 k-points) to 86 s (80 atoms, 9 k-points, bands at 16 k-points) on 16 vCPUs, summing to 2.8 min.", "r²SCAN single point with band energies, 2 runs (10 atoms, bands at 1 k-point): 6 s (48 k-points) and 7 s (81 k-points) on 4 vCPUs (AMD EPYC).", "HSE06 single point with band energies (10 atoms, 48 k-points, bands at 2 k-points): 10 s on 16 vCPUs (AMD EPYC).", "HSE06 single point, 3 runs (cell with vacuum): from 28 s (20 atoms, 16 k-points) to 48 s (50 atoms, 4 k-points) on 16 vCPUs, summing to 1.7 min.", "Together these used 4.6 vCPU-hours.", "These runs were for 3 cuts of its faces together."]}}